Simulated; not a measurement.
{"formula": "HfTiRh2", "space_group": "P4/mmm", "property": "electric field gradients and quadrupole couplings", "method": {"name": "r²SCAN", "program": "dft", "known_error": "In our tests on 74 crystals, 83 quadrupole couplings of various elements lay typically 10% from the measured ones, and within 25% four times in five, though small ones can be far off."}, "notes": ["The gradients are for atoms at rest. Vzz is the tensor's principal value of largest size. A coupling is the size of eQVzz/h, for the isotope's tabulated quadrupole moment Q (Stone, IAEA, INDC(NDS)-0833, 2021).", "Spin–orbit coupling is left out, which can move the gradients at and beside Hf. In our tests it moved some heavy elements' by next to nothing, and Bi's in Bi₂Se₃ by over half."], "caution": "Some of these results are doubtful; see the notes after them.", "values": {"sites": {"Hf": {"Vzz_1e21_V_per_m2": -13.1, "asymmetry": 0.0, "isotope": "177Hf", "quadrupole_coupling_size_MHz": 1065, "highest_NQR_line_MHz": 228}, "Ti": {"Vzz_1e21_V_per_m2": 1.09, "asymmetry": 0.0, "Vzz_axis": "along c", "isotope": "49Ti", "quadrupole_coupling_size_MHz": 6.52, "highest_NQR_line_MHz": 1.4}, "Rh": {"Vzz_1e21_V_per_m2": -4.29, "asymmetry": 0.0}}}, "structure": {"cell": {"a": 3.018, "c": 6.976}, "sites": [["Hf", "1a", 0, 0, 0], ["Ti", "1b", 0, 0, 0.5], ["Rh", "2h", 0.5, 0.5, 0.2778]], "relaxed_in": "r²SCAN", "starting_structure": "a calculated one from the Alexandria database"}, "ground_state": {"method": "r²SCAN", "program": "dft", "energy_above_hull_meV_per_atom": 61, "magnetic_order": "none"}, "notes_on_the_results": {"notes": ["At Hf and Rh, a coarser mesh of k-points may change the gradient by up to a quarter, or by 0.04 × 10²¹ V/m² where it is small."]}, "run_times": {"this_property": ["r²SCAN single point with electric field gradients (4 atoms, 15,884 k-points): 15 s on 16 vCPUs (AMD EPYC).", "r²SCAN single point with electric field gradients (4 atoms, 5,776 k-points): 28 s on 4 vCPUs (Intel Xeon).", "Together these used 5.9 vCPU-minutes."]}}